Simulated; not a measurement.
{"formula": "Os2Si3", "space_group": "Pbcn", "property": "relaxed structure and ground state", "method": {"name": "r²SCANh", "program": "dft", "in_general": "The crystal is relaxed with density functional theory in a plane-wave PAW code, using r²SCANh, a hybrid of r²SCAN with a tenth of exact exchange, with spin. DFT starts from a learned potential's guess (PET-MAD or PET-OMat) where that lies near the starting structure, and from the starting structure too where the guess goes far. A few collinear magnetic orders are tried wherever a moment survives, and the relaxation keeps the starting symmetry unless such an order lowers it. All this is at 0 K, for perfectly ordered crystals, without zero-point energy, spin–orbit coupling, a Hubbard U or long-range dispersion forces. Here r²SCAN relaxes each crystal first and searches its magnetic orders. r²SCANh then relaxes it again on a coarser k-mesh, and its energy is corrected to the usual mesh by the change that r²SCAN shows between the two. That leaves an error of about 2 meV per atom in an insulator, and up to 20 in a metal. Where both functionals give a crystal no moments and a gap of over 0.15 eV, and r²SCAN shows that the coarser mesh displaces its structure, that is corrected in the same way."}, "values": {"volume_Å3_per_atom": 13.89, "density_g_per_cm3": 11.11, "formation_energy_eV_per_atom": -0.523, "band_gap_eV": 1.43, "least_direct_gap_eV": 1.43, "magnetic_order": "none"}, "structure": {"cell": {"a": 11.153, "b": 8.935, "c": 5.575}, "sites": [["Os", "4c", 0, 0.0377, 0.25], ["Os", "4c", 0, 0.5769, 0.25], ["Os", "8d", 0.245, 0.1872, 0.2374], ["Si", "8d", 0.0741, 0.205, 0.9426], ["Si", "8d", 0.1322, 0.3962, 0.3967], ["Si", "8d", 0.1802, 0.0636, 0.589]], "relaxed_in": "r²SCANh", "starting_structure": "a calculated one from the Materials Project", "before_relaxation": {"space_group": "Pbcn", "cell": {"a": 11.195, "b": 8.966, "c": 5.598}, "sites": [["Os", "4c", 0, 0.0371, 0.25], ["Os", "4c", 0, 0.577, 0.25], ["Os", "8d", 0.2448, 0.1872, 0.2374], ["Si", "8d", 0.0745, 0.2043, 0.9418], ["Si", "8d", 0.1312, 0.3951, 0.397], ["Si", "8d", 0.1809, 0.0633, 0.5894]]}}, "notes_on_the_results": {"notes": ["Relaxed Os₂Si₃: space group Pbcn, 40 atoms in the primitive cell, 13.89 Å³ per atom, 11.11 g/cm³", "Neighbours: Os1 has 8 Si at 2.38 to 2.77 Å and 4 Os (2 at 2.87 and 2 at 3.04 Å). Os2 has 6 Si (2 at 2.33, 2 at 2.37 and 2 at 2.47 Å) and 4 Os (2 at 3.01 and 2 at 3.11 Å). Os3 has 8 Si (7 at 2.36 to 2.52 and 1 at 3.07 Å) and 4 Os (3 at 3.01 and 1 at 3.04 Å). Si1 has 5 Os at 2.37 to 2.56 Å and 3 Si (1 at 2.62, 1 at 2.71 and 1 at 2.80 Å). Si2 has 5 Os (4 at 2.33 to 2.47 and 1 at 3.07 Å) and 3 Si (1 at 2.73, 1 at 2.79 and 1 at 3.00 Å). Si3 has 5 Os at 2.36 to 2.77 Å and 4 Si at 2.62 to 2.80 Å.", "Formation energy: −0.523 eV per atom, from hcp Os (space group P6_3/mmc) and Si (space group Fd-3m).", "Magnetism: no moments. No lower state with moments came from a search in r²SCAN, or from a start with high spins in r²SCANh.", "r²SCAN had relaxed the crystal to 14.02 Å³ per atom.", "Band gap (r²SCANh): 1.43 eV, direct, at Γ. On this structure r²SCAN's gap is 0.96 eV, and direct."]}, "run_times": {"this_calculation": ["The learned potential PET-MAD, first guess at the structure, which DFT may not use (40 atoms): 28 s on 4 vCPUs (AMD EPYC).", "r²SCAN single point, 2 runs (40 atoms): 22 s (8 k-points) and 2.0 min (16 k-points, spin-polarised) on 4 vCPUs (Intel Xeon).", "r²SCAN single point, 3 runs (40 atoms): from 16 s to 21 s (both of those: 96 k-points) on 16 vCPUs (AMD EPYC), summing to 54 s.", "r²SCAN relaxation, 2 runs (40 atoms): 12 s (32 k-points, 2 steps) and 15 s (16 k-points, 6 steps) on 16 vCPUs (AMD EPYC).", "r²SCANh single point, 2 runs (40 atoms, 8 k-points): 28 s and 83 s (spin-polarised) on 16 vCPUs (AMD EPYC).", "r²SCANh single point (40 atoms, 45 k-points): 40 s on 32 vCPUs (AMD EPYC).", "r²SCANh single point (40 atoms, 8 k-points, spin-polarised): 8.6 min on 16 vCPUs (AMD EPYC).", "r²SCANh relaxation (40 atoms, 8 k-points, 5 steps): 73 s on 16 vCPUs (AMD EPYC).", "r²SCAN single point with band energies, 3 runs (40 atoms, 54 k-points): from 11 s (bands at 6 k-points) to 41 s (bands at 69 k-points) on 16 vCPUs (AMD EPYC), summing to 64 s.", "r²SCANh single point with band energies (40 atoms, 45 k-points, bands at 2 k-points): 1.7 min on 32 vCPUs (Intel Xeon).", "Together these used 5.2 vCPU-hours."]}}